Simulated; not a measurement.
{"formula": "Hf3N4", "space_group": "I-43d", "property": "self-trapping of a carrier as a small polaron", "of": {"carrier": "electron"}, "method": {"name": "r²SCAN supercell at one k-point, searched from several distortions in PBEsol, with the carrier's self-interaction avoided by taking its energy from an orbital of the distorted, neutral cell and its forces from a run with a twentieth of it", "program": "VASP 6.6.1, with our DFT code for the permittivities", "known_error": "In 34 cases in oxides and halides, of which only three were free holes, it agreed with measurement on whether a carrier traps itself."}, "notes": ["A starting distortion around a single atom was calculated for Hf, and for no other element.", "The values leave out spin–orbit coupling.", "The remaining notes are on the crystal's structure and ground state.", "The measured crystal that matches it was made under high pressure, and may be only metastable at normal pressure.", "A real form can lie above another if it is made at high pressure or temperature. DFT can also misrank two forms, as r²SCAN puts rutile above anatase, and hcp Co above bcc.", "The gap in r²SCAN is typically 20 to 30% too narrow, by our tests.", "With spin–orbit coupling a gap in r²SCAN is usually too narrow, so it needn't be nearer the real one than the gap without."], "caution": "The crystal's structure or ground state is in some doubt; see the notes after the results.", "values": {"trapping_energy_eV": 0.0}, "structure": {"cell": {"a": 6.708}, "sites": [["Hf", "12a", 0.375, 0, 0.25], ["N", "16c", 0.0649, 0.0649, 0.0649]], "relaxed_in": "r²SCAN", "starting_structure": "a measured one from the Crystallography Open Database"}, "ground_state": {"method": "r²SCAN", "program": "our DFT code", "energy_above_hull_meV_per_atom": 87, "magnetic_order": "none"}, "notes_on_the_results": {"notes": ["The supercell has 56 atoms, and its images lie 9.5 Å apart. In that cell, at one mean-value k-point, away from Γ, VASP relaxed two starting distortions with PBEsol, in which none bound the electron, and then the likeliest of them with r²SCAN. In r²SCAN, at that k-point, the undistorted cell's lowest empty orbital is 84% on Hf and 16% on N, counting only what lies within spheres about the atoms, which would miss much of it if it is s-like.", "No self-trapped electron was found. From the likeliest starting structure it spread too far to count as localised in both functionals, even when the forces that it exerts on the atoms were artificially increased. So the trapping energy is given as 0. A large polaron, wider than the cell, isn't ruled out.", "The remaining notes are on the crystal's structure and ground state.", "The crystal lies 87 meV per atom above another structure of this formula, one from OQMD in space group C2/m."]}, "run_times": {"this_property": ["Our DFT code, r²SCAN DFPT Γ-point phonons, permittivity and Born charges with their ground state (14 atoms, 6×6×6 k-mesh, further k-points of its own for the field's response): 65 s on 16 vCPUs (AMD EPYC)."]}}